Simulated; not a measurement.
{"formula": "Na4Ga3Ge3O12I", "space_group": "P-43n", "property": "refractive index and optical absorption", "method": {"name": "r²SCAN by independent particles, moved to HSE06's gap, without excitons, local fields, phonons or spin–orbit coupling", "program": "dft", "known_error": "In our tests on 54 crystals with direct gaps over 1.2 eV, it missed the refractive index measured below the gap by 3% on average, while Abbe numbers were about a quarter too high, and absorption near the edge was often only half the measured."}, "notes": ["The remaining notes are on the crystal's structure and ground state.", "The gap in r²SCAN is typically 20 to 30% too narrow, by our tests.", "With spin–orbit coupling a gap in r²SCAN is usually too narrow, so it needn't be nearer the real one than the gap without."], "caution": "Some of these results are doubtful; see the notes after them.", "structure": {"cell": {"a": 9.261}, "sites": [["Na", "8e", 0.1888, 0.1888, 0.1888], ["Ga", "6c", 0.25, 0.5, 0], ["Ge", "6d", 0.25, 0, 0.5], ["O", "24i", 0.0729, 0.3584, 0.6484], ["I", "2a", 0, 0, 0]], "relaxed_in": "r²SCAN", "starting_structure": "a calculated one from the Materials Cloud three-dimensional crystals database, as copied in the data set Massive Atomic Diversity"}, "values": {"refractive_index_at_long_wavelengths": 1.62, "electronic_permittivity": 2.62, "refractive_index_at_589_nm": 1.64, "abbe_number": 36, "onset_of_direct_absorption_at_1_per_μm_eV": 4.31, "onset_above_band_gap_eV": 0.04, "onset_of_direct_absorption_at_10_per_μm_eV": 5.74, "direct_absorption_at_589_nm_per_μm": 0, "efficiency_of_an_ideal_solar_cell_0.5_μm_thick_by_direct_absorption_percent": 0.0}, "ground_state": {"method": "r²SCAN", "program": "dft", "energy_above_hull_meV_per_atom": 0, "magnetic_order": "none"}, "notes_on_the_results": {"notes": ["Every transition is moved up by 0.74 eV, which makes the least direct gap 4.28 eV, as in HSE06. That is also its band gap, to within 0.02 eV.", "The transition across r²SCAN's least direct gap, at Γ, is allowed: its Kane energy 2|p|²/m is 1.82 eV, as a mean over polarisations. That is summed over the 3 transitions within about 0.03 eV of the lowest.", "Up to 11 eV, the mean ε₂, smoothed by 0.1 eV, has peaks of 1.5 at 7.1 eV, 2.1 at 8.0 eV, 2.7 at 8.7 eV and 2.5 at 10.5 eV.", "Spin–orbit coupling, which is left out, narrows the least direct gap by 0.28 eV, and may move the onsets by as much.", "The onsets share the error of HSE06's gap. In our tests on crystals other than halides to which it gave 4 to 6 eV, HSE06 missed 14 measured band gaps by 0.4 eV on average, nearly always too narrow, and 28 edges of absorption by as much, either way.", "The remaining notes are on the crystal's structure and ground state.", "The ground state's band edges weren't searched for again with spin–orbit coupling, so its gap with that may be too wide."]}, "run_times": {"this_property": ["HSE06 single point (46 atoms, 2×2×2 k-mesh): 19 s on 32 vCPUs (AMD EPYC).", "r²SCAN single point with independent-particle optics (46 atoms, 3×3×3 k-mesh, 364 bands, k·p interpolation between the k-points): 2.5 min on 4 vCPUs (AMD EPYC).", "r²SCAN single point with independent-particle optics (46 atoms, 3×3×3 k-mesh, 1 k-point for the optics, 86 empty bands): 88 s on 4 vCPUs (AMD EPYC).", "Together these used 26 vCPU-minutes."]}}